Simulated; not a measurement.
{"formula": "Zr3Rh2PdZn2Al", "space_group": "Amm2", "property": "orbital make-up of the electronic states", "method": {"name": "r²SCAN, with Löwdin's projections of the states", "program": "our DFT code", "known_error": "In our tests on 61 crystals, our DFT code and VASP agreed within 0.05 eV on a centre and 1 point on a share nine times in ten, but another choice of orbitals often changes a share by 10 to 60% of itself, and typically moves a centre by 0.1 eV, or by 0.3 for an early metal's d and 0.7 for a metal's p."}, "notes": ["Our DFT code projects the states on free atoms' orbitals, made orthogonal by Löwdin's method, and our own script averages over energy, so counts and shares are approximate.", "A shell's centre is the mean energy of the middle 80% of its filled states, over all its element's atoms, and its marks are the means around their 10% and 90% points. Its count includes its share of the bonds, so a formally empty shell has one too.", "In our tests against measurement (in arXiv:1505.05245 and arXiv:2007.11150), r²SCAN put the d states of Zn and Cd 1.6 to 3.2 eV too high.", "Energies are from the Fermi level, and states are counted down to −12 eV, or −17 for Zr 4d, Zn 3d and Al 3p. A shell may have gaps between its marks, so its centre is a mean and needn't be a level. Weight in a distant band can pull a mark far out, and the centre too.", "Densities of states are of both spins, and are converged to about 5%, except beside narrow peaks and in dips. Those at the Fermi level are averaged over about 0.1 eV, so beside a steep edge they take in its tail.", "The rest of the states lies in shells that aren't named, such as most elements' outer s, or in no orbital, as between the atoms. Most metals' empty p shells aren't projected on, so their neighbours' counts and shares take in part of that weight."], "values": {"filled_shells": {"Zr 4d": {"electrons_per_atom": 3.1, "centre_eV": -2.34, "lower_mark_eV": -5.1, "upper_mark_eV": -0.3}, "Rh 4d": {"electrons_per_atom": 8.4, "centre_eV": -3.02, "lower_mark_eV": -4.3, "upper_mark_eV": -1.6}, "Pd 4d": {"electrons_per_atom": 9.4, "centre_eV": -3.78, "lower_mark_eV": -5.4, "upper_mark_eV": -2.5}, "Zn 3d": {"electrons_per_atom": 9.9, "centre_eV": -7.25, "lower_mark_eV": -7.4, "upper_mark_eV": -6.9}, "Al 3p": {"electrons_per_atom": 2.3, "centre_eV": -3.01, "lower_mark_eV": -5.8, "upper_mark_eV": -0.4}}, "states_at_the_fermi_level_per_eV_per_atom": 0.74, "mean_states_per_eV_per_atom_in_ranges_from_the_fermi_level": {"−1.5 to 0 eV": 0.58, "−0.3 to 0 eV": 0.63, "0 to 0.3 eV": 0.58, "0 to 1.5 eV": 0.54}, "shares_at_the_fermi_level_percent": {"Zr 4d": 48, "Rh 4d": 13, "Al 3p": 11, "Pd 4d": 3, "the rest": 25}, "states_at_the_fermi_level_per_eV_per_atom_of_its_element": {"Zr 4d": 1.06, "Rh 4d": 0.42, "Pd 4d": 0.18, "Zn 3d": 0.012, "Al 3p": 0.74}}, "structure": {"cell": {"a": 3.422, "b": 12.547, "c": 7.135}, "sites": [["Zr", "2a", 0, 0, 0], ["Zr", "4d", 0, 0.206, 0.3955], ["Rh", "4e", 0.5, 0.1635, 0.1018], ["Pd", "2a", 0, 0, 0.5949], ["Zn", "4e", 0.5, 0.1344, 0.7283], ["Al", "2b", 0.5, 0, 0.3393]], "relaxed_in": "r²SCAN", "starting_structure": "a calculated one from the Open Quantum Materials Database"}, "ground_state": {"method": "r²SCAN", "program": "our DFT code", "energy_above_hull_meV_per_atom": 6, "magnetic_order": "none"}, "notes_on_the_results": {"notes": ["Within 1.5 eV of the Fermi level the density of states, per eV and atom and averaged over about 0.1 eV, is highest (0.79) at +1.40 eV. Within 1.5 eV of the Fermi level it is lowest (0.29) at +0.75 eV."]}, "run_times": {"this_property": ["Our DFT code, r²SCAN single point with density of states (9 atoms, 360 k-points, 2,299-point k-mesh for the density of states): 44 s on 16 vCPUs (AMD EPYC)."]}}